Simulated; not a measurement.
{"formula": "BaYZn3GaO7", "space_group": "P6_3mc", "property": "refractive index and optical absorption", "method": {"name": "r²SCAN by independent particles, moved to HSE06's gap, without excitons, local fields, phonons or spin–orbit coupling", "program": "dft", "known_error": "In our tests on 54 crystals with direct gaps over 1.2 eV, it missed the refractive index measured below the gap by 3% on average, while Abbe numbers were about a quarter too high, and absorption near the edge was often only half the measured."}, "notes": ["The remaining notes are on the crystal's structure and ground state.", "The gap in r²SCAN is typically 20 to 30% too narrow, by our tests."], "structure": {"cell": {"a": 6.336, "c": 10.304}, "sites": [["Ba", "2b", "1/3", "2/3", 0], ["Y", "2b", "1/3", "2/3", 0.3488], ["Zn", "6c", 0.1708, 0.8292, 0.6643], ["Ga", "2a", 0, 0, 0.4137], ["O", "2a", 0, 0, 0.2326], ["O", "6c", 0.1588, 0.8412, 0.4719], ["O", "6c", 0.4929, 0.5071, 0.2144]], "relaxed_in": "r²SCAN", "starting_structure": "a calculated one from the Materials Project"}, "values": {"refractive_index_at_long_wavelengths": 1.87, "electronic_permittivity": 3.49, "refractive_index_at_589_nm": 1.9, "refractive_index_at_589_nm_by_polarisation": {"across c": 1.9, "along c": 1.91}, "birefringence_at_long_wavelengths": 0.004, "birefringence_at_589_nm": 0.004, "abbe_number": 34, "onset_of_direct_absorption_at_1_per_μm_eV": 4.05, "onset_above_band_gap_eV": 0.02, "onset_of_direct_absorption_at_10_per_μm_eV": 5.07, "direct_absorption_at_589_nm_per_μm": 0, "efficiency_of_an_ideal_solar_cell_0.5_μm_thick_by_direct_absorption_percent": 0.0}, "ground_state": {"method": "r²SCAN", "program": "dft", "energy_above_hull_meV_per_atom": 0, "magnetic_order": "none"}, "notes_on_the_results": {"notes": ["Every transition is moved up by 1.16 eV, which makes the least direct gap 4.02 eV, as in HSE06. That is also its band gap.", "The transition across r²SCAN's least direct gap, at Γ, is allowed: its Kane energy 2|p|²/m is 3.12 eV, as a mean over polarisations (4.7 across c and 0.00 along c). That is summed over the 4 transitions within about 0.03 eV of the lowest.", "Some polarisation reaches 1 per μm at 4.03 eV, and at 4.18 eV all of them do, a spread of 0.15 eV. By axis, it is first reached at 4.03 eV across c and 4.18 eV along c.", "Up to 11 eV, the mean ε₂, smoothed, has a peak of 3.9 at 8.5 eV.", "The onsets share the error of HSE06's gap. In our tests on crystals other than halides to which it gave 4 to 6 eV, HSE06 missed 14 measured band gaps by 0.4 eV on average, nearly always too narrow, and 28 edges of absorption by as much, either way."]}, "run_times": {"this_property": ["HSE06 single point (26 atoms, 48 k-points): 39 s on 16 vCPUs (AMD EPYC).", "r²SCAN single point with independent-particle optics, 2 runs (26 atoms, 75 k-points): 38 s (1 k-point for the optics, 61 empty bands) and 10 min (98 empty bands) on 4 vCPUs (AMD EPYC).", "Together these used 54 vCPU-minutes."]}}